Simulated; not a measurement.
{"material": "amorphous SiO₂/largely crystalline HfO₂ with an oxide layer of 75% Sc and 25% Al", "family": "dipole layers between amorphous silica and largely crystalline hafnia", "design": {"dopant": "Sc", "codopant": "Al", "share": 25}, "added_cations_1e14_per_cm2": {"Al": 1.81, "Sc": 5.44}, "method": "Learned potentials made this structure. NEP89 quenched the two films, and PET-MAD relaxed them, and then, with every mass set to 25 u, melted the middle of the stack at 5000 K, held it at 3200 K for 4.5 ps, cooled it to 1400 K in 9 ps and then to 100 K, and relaxed it. r²SCAN at 500 eV (PAW, Γ point, dipole correction) then relaxed it for up to 12 steps, towards 0.12 eV/Å. Atoms tagged 0 stayed where the potentials put them, and those tagged 2 moved as one body. The undoped stacks' and crystalline oxides' values were calculated beforehand in the DFT code, with the same PAW files. A threshold shift is the vacuum step of a blank, which is the same stack with a layer of HfO₂, less this stack's.", "check_against_measurements": "This method missed its check: for six elements, differences between mean shifts were 0.32 V off, where 0.25 was allowed and predicting no change gives 0.44. That supports a large change's direction, and not its size. The other quantities are unchecked. Measured with Al alone, in other stacks: +40 mV for each 10¹⁴/cm² (Suarez-Segovia et al., IEEE Electron Device Letters), and +0.12 V for 0.56 nm of its oxide (Zheng et al., IEEE Transactions on Electron Devices, 2022). Measured with Sc alone, in other stacks: −0.05 V for a whole film of its oxide, with fixed charge taken out (Adachi et al., ECS Transactions 11(4), 157, 2007).", "limits": "There is no silicon channel, gate metal or fixed charge, and the layer was put at the interface by hand. The potentials have no explicit long-range electrostatics. PET-MAD's energies favour large dipoles more than r²SCAN's do, so it probably exaggerates differences between layers. The slab's free faces can set its gap. The melt's height is fixed by an assumed volume for each oxide, which the added thickness mostly repeats.", "note": "This is one small glass. Its step scatters from glass to glass by 0.6 to 1.2 V, depending on the layer, so only the mean of many is a prediction. A state's shares are as the DFT code divides it among the atoms, and another division would give other shares.", "zero_of_the_shifts": "The blank only adds HfO₂ to HfO₂, which should shift nothing, yet its vacuum step lies 0.26 ± 0.05 V from that of the stack with no layer, for an unknown cause. So the zero of these shifts is unsure by about that much, and those from the blank were mostly more negative than the measured ones. This layer's mean shift is negative from the blank and positive from the stack with no layer, so the calculation doesn't show which way it moves a threshold.", "threshold_shift_of_all_cells_V": {"mean": -0.063, "standard_error": 0.067, "cells": 127, "mean_from_the_stack_with_no_layer": 0.198}, "r2SCAN": {"vacuum_step_hafnia_less_silica_eV": -1.033, "slab_gap_eV": 3.822, "highest_filled_state_shares": {"O": 0.96, "Si": 0.0, "Hf": 0.04, "Sc": 0.0, "Al": 0.0}, "lowest_empty_state_shares": {"O": 0.4, "Si": 0.0, "Hf": 0.48, "Sc": 0.11, "Al": 0.0}, "threshold_shift_V": 0.148, "largest_force_left_eV_per_angstrom": 0.87, "dopants": {"Al": {"effective_coordination_number": 3.99, "oxygen_bond_angstrom": 1.792, "share_of_its_oxygens_on_Si": 0.0, "share_of_its_oxygens_on_Hf": 0.88}, "Sc": {"effective_coordination_number": 4.72, "oxygen_bond_angstrom": 2.06, "share_of_its_oxygens_on_Si": 0.25, "share_of_its_oxygens_on_Hf": 0.7}}, "Si_O_Si_bridges": 44, "oxygens_on_one_Si": 8, "O_O_bonds": 0}, "structure_from_the_learned_potentials": {"cell_angstrom": [10.5, 10.5, 29.0], "elements": "O Si O O O O Si O O O Si O O Si O O Si Si Si O O Si O O O Si Si O Si O O O Si O O Si Si O O Si O Si O Si O O O O Si Si O O Si O O Si O O Si O O O O O O O Si O O O Si O O O Hf O O O O O Hf O O Hf O O Hf O O O Hf O O O Hf O O O Hf O Hf O O O O O O O O O O O Hf O O Hf Hf Hf O O Hf O O Hf Hf Hf Hf Hf Hf Hf O O O Hf Hf Hf O O O O O O Hf O Sc Al Sc O O Sc O Sc O O O O Al Sc Sc O O O O O", "tags": "01001000101100110111010010110011010010011000100000010010000101110110111111221222111211221221211221211122211212222211212222212122211111112111121211111111111111111111", "positions_angstrom": [[7.891, 5.193, 6.57], [9.471, 0.531, 13.569], [6.822, 0.282, 8.3], [1.609, 0.13, 8.25], [1.945, 1.747, 10.471], [0.536, 1.276, 6.129], [8.693, 3.921, 7.234], [8.406, 7.182, 8.271], [3.439, 8.929, 12.277], [0.491, 7.145, 8.163], [8.143, 3.832, 10.228], [7.935, 2.197, 10.016], [2.058, 3.404, 5.62], [9.74, 7.282, 9.21], [9.949, 6.248, 10.425], [7.079, 8.997, 10.194], [4.563, 2.6, 8.508], [2.206, 8.394, 11.285], [0.849, 5.812, 11.124], [8.763, 3.99, 11.695], [5.439, 8.671, 8.003], [10.243, 10.124, 10.639], [3.94, 5.146, 5.481], [1.858, 6.798, 5.89], [1.901, 5.461, 9.927], [4.308, 0.776, 6.18], [5.734, 5.524, 11.056], [1.261, 9.663, 11.093], [6.03, 9.64, 9.153], [7.02, 7.79, 6.097], [6.0, 7.058, 11.525], [8.189, 10.326, 14.362], [7.302, 1.797, 8.566], [9.729, 8.792, 9.856], [4.41, 7.724, 5.735], [0.564, 7.515, 6.567], [6.878, 8.404, 11.691], [9.622, 7.086, 5.939], [4.414, 2.258, 5.431], [3.249, 2.241, 11.284], [9.464, 0.095, 11.982], [1.221, 1.483, 9.052], [6.127, 2.892, 8.606], [3.434, 6.524, 6.217], [5.61, 4.687, 12.439], [3.928, 3.719, 7.554], [5.436, 10.142, 5.822], [4.317, 1.161, 7.771], [8.194, 6.815, 6.691], [3.628, 3.622, 5.965], [8.135, 2.38, 7.282], [1.48, 7.109, 11.96], [0.884, 2.815, 6.549], [3.536, 6.479, 7.827], [10.275, 0.926, 9.633], [1.424, 10.497, 6.628], [8.848, 4.271, 8.795], [2.868, 0.084, 5.892], [5.616, 8.594, 6.386], [8.935, 4.048, 15.989], [0.703, 9.109, 6.31], [6.893, 4.87, 10.189], [0.661, 4.71, 12.275], [4.784, 10.103, 10.102], [10.112, 3.799, 6.461], [4.169, 2.717, 10.054], [3.19, 6.334, 9.396], [1.507, 2.741, 8.065], [4.416, 5.621, 10.144], [8.181, 8.161, 12.539], [4.535, 10.074, 11.697], [2.932, 7.86, 9.942], [8.616, 6.251, 17.862], [10.151, 5.628, 19.942], [10.086, 0.637, 22.039], [8.338, 10.021, 21.753], [2.261, 10.127, 17.044], [6.586, 9.699, 23.564], [8.337, 7.297, 21.56], [8.333, 2.048, 21.553], [9.967, 5.764, 16.29], [3.154, 0.458, 19.914], [9.473, 2.154, 13.747], [4.835, 8.552, 23.142], [0.102, 8.314, 19.107], [6.11, 3.77, 15.49], [1.334, 8.553, 23.145], [1.334, 4.775, 21.755], [6.529, 1.153, 19.885], [4.835, 10.022, 21.75], [8.334, 3.299, 23.139], [7.48, 1.53, 17.029], [8.336, 4.772, 21.753], [4.891, 9.872, 15.453], [8.364, 1.083, 19.003], [3.086, 2.006, 23.509], [3.09, 7.258, 23.517], [4.308, 1.633, 17.155], [6.585, 5.886, 22.044], [2.586, 8.457, 19.2], [9.486, 4.139, 13.531], [0.31, 10.356, 14.247], [4.833, 4.774, 21.754], [6.582, 7.258, 23.512], [6.584, 2.007, 23.507], [3.164, 5.983, 19.892], [4.226, 3.5, 18.885], [4.831, 7.299, 21.557], [4.942, 10.055, 18.318], [4.833, 2.048, 21.553], [10.082, 2.005, 23.512], [1.334, 10.023, 21.752], [3.085, 0.637, 22.038], [1.332, 7.301, 21.563], [10.154, 0.626, 19.855], [8.366, 4.792, 19.344], [8.336, 8.551, 23.143], [4.93, 5.372, 19.054], [3.084, 9.699, 23.565], [1.332, 2.05, 21.555], [4.834, 3.299, 23.139], [10.087, 9.698, 23.568], [10.082, 7.256, 23.521], [1.248, 6.768, 19.399], [10.084, 5.889, 22.047], [1.025, 10.01, 18.857], [1.333, 3.301, 23.141], [6.587, 0.636, 22.037], [3.084, 5.889, 22.046], [7.445, 7.927, 18.198], [8.896, 3.032, 18.748], [2.893, 4.072, 15.527], [5.514, 7.541, 18.735], [5.979, 5.366, 14.216], [4.37, 8.821, 19.765], [4.677, 1.592, 19.244], [6.584, 4.447, 23.567], [7.883, 9.609, 18.899], [0.544, 5.084, 14.721], [6.674, 4.235, 18.035], [6.696, 5.742, 20.007], [10.084, 4.446, 23.569], [0.778, 9.26, 15.782], [3.083, 4.447, 23.569], [8.094, 7.849, 14.455], [3.965, 10.429, 16.845], [4.394, 3.562, 16.667], [3.851, 6.081, 14.194], [5.849, 9.498, 12.462], [4.246, 8.221, 14.289], [1.14, 6.059, 17.423], [2.749, 6.081, 16.084], [10.303, 10.163, 17.255], [4.317, 5.63, 17.163], [9.919, 7.654, 15.51], [3.975, 1.005, 12.098], [7.49, 3.338, 16.723], [2.371, 4.616, 13.645], [6.907, 10.452, 15.874], [8.078, 5.648, 14.113], [6.071, 7.361, 14.482], [2.994, 3.318, 12.407], [7.394, 8.597, 16.373], [2.498, 8.041, 15.368]]}, "structure_after_r2SCAN": {"cell_angstrom": [10.5, 10.5, 29.0], "elements": "O Si O O O O Si O O O Si O O Si O O Si Si Si O O Si O O O Si Si O Si O O O Si O O Si Si O O Si O Si O Si O O O O Si Si O O Si O O Si O O Si O O O O O O O Si O O O Si O O O Hf O O O O O Hf O O Hf O O Hf O O O Hf O O O Hf O O O Hf O Hf O O O O O O O O O O O Hf O O Hf Hf Hf O O Hf O O Hf Hf Hf Hf Hf Hf Hf O O O Hf Hf Hf O O O O O O Hf O Sc Al Sc O O Sc O Sc O O O O Al Sc Sc O O O O O", "tags": "01001000101100110111010010110011010010011000100000010010000101110110111111221222111211221221211221211122211212222211212222212122211111112111121211111111111111111111", "positions_angstrom": [[7.891, 5.193, 6.57], [9.585, 0.479, 13.56], [6.822, 0.282, 8.3], [1.609, 0.13, 8.25], [1.939, 1.736, 10.475], [0.536, 1.276, 6.129], [8.693, 3.921, 7.234], [8.406, 7.182, 8.271], [3.453, 8.92, 12.227], [0.491, 7.145, 8.163], [8.147, 3.826, 10.23], [7.934, 2.194, 10.012], [2.058, 3.404, 5.62], [9.74, 7.282, 9.21], [9.952, 6.244, 10.415], [7.072, 8.97, 10.168], [4.563, 2.6, 8.508], [2.231, 8.355, 11.252], [0.86, 5.766, 11.056], [8.762, 3.963, 11.694], [5.439, 8.671, 8.003], [10.276, 10.106, 10.612], [3.94, 5.146, 5.481], [1.858, 6.798, 5.89], [1.905, 5.44, 9.854], [4.308, 0.776, 6.18], [5.747, 5.506, 11.047], [1.291, 9.618, 11.038], [6.03, 9.64, 9.153], [7.02, 7.79, 6.097], [6.002, 7.04, 11.539], [8.279, 10.262, 14.286], [7.302, 1.797, 8.566], [9.722, 8.793, 9.832], [4.41, 7.724, 5.735], [0.564, 7.515, 6.567], [6.89, 8.388, 11.666], [9.622, 7.086, 5.939], [4.414, 2.258, 5.431], [3.252, 2.225, 11.277], [9.552, 0.058, 11.975], [1.221, 1.483, 9.052], [6.127, 2.892, 8.606], [3.434, 6.524, 6.217], [5.643, 4.665, 12.42], [3.928, 3.719, 7.554], [5.436, 10.142, 5.822], [4.317, 1.161, 7.771], [8.194, 6.815, 6.691], [3.628, 3.622, 5.965], [8.135, 2.38, 7.282], [1.528, 7.043, 11.915], [0.884, 2.815, 6.549], [3.536, 6.479, 7.827], [10.275, 0.919, 9.618], [1.424, 10.497, 6.628], [8.848, 4.271, 8.795], [2.868, 0.084, 5.892], [5.616, 8.594, 6.386], [9.15, 4.065, 15.722], [0.703, 9.109, 6.31], [6.914, 4.886, 10.169], [0.702, 4.62, 12.145], [4.786, 10.126, 10.083], [10.112, 3.799, 6.461], [4.175, 2.69, 10.049], [3.208, 6.309, 9.383], [1.507, 2.741, 8.065], [4.422, 5.592, 10.147], [8.232, 8.166, 12.442], [4.54, 10.078, 11.672], [2.972, 7.835, 9.92], [8.859, 6.182, 17.64], [10.454, 5.849, 19.644], [10.43, 0.847, 21.725], [8.683, 10.231, 21.438], [2.435, 10.4, 16.922], [6.931, 9.909, 23.25], [8.681, 7.507, 21.246], [8.678, 2.258, 21.239], [10.24, 5.764, 16.142], [3.517, 0.655, 19.59], [9.618, 2.098, 13.703], [5.179, 8.762, 22.827], [0.713, 8.449, 18.108], [6.356, 3.866, 15.375], [1.679, 8.763, 22.831], [1.679, 4.985, 21.441], [6.914, 1.188, 19.564], [5.179, 10.232, 21.436], [8.679, 3.509, 22.825], [7.681, 1.537, 16.736], [8.68, 4.982, 21.439], [4.995, 9.949, 15.215], [8.904, 0.963, 18.437], [3.431, 2.216, 23.194], [3.434, 7.468, 23.203], [4.636, 1.723, 16.855], [6.93, 6.096, 21.73], [2.942, 8.644, 19.207], [9.594, 4.094, 13.496], [0.391, 10.269, 14.276], [5.177, 4.984, 21.44], [6.926, 7.468, 23.198], [6.929, 2.217, 23.193], [3.46, 6.082, 19.567], [4.49, 3.603, 18.599], [5.176, 7.509, 21.243], [5.258, 10.156, 17.951], [5.177, 2.258, 21.239], [10.426, 2.215, 23.198], [1.679, 10.233, 21.438], [3.429, 0.847, 21.724], [1.676, 7.511, 21.248], [10.54, 0.733, 19.63], [8.691, 4.742, 19.139], [8.681, 8.761, 22.829], [5.27, 5.45, 18.787], [3.428, 9.909, 23.251], [1.676, 2.26, 21.241], [5.178, 3.509, 22.825], [10.431, 9.908, 23.254], [10.427, 7.466, 23.207], [1.607, 6.878, 19.078], [10.429, 6.099, 21.733], [1.529, 10.239, 18.745], [1.678, 3.511, 22.827], [6.931, 0.846, 21.723], [3.428, 6.099, 21.732], [7.724, 7.86, 18.095], [9.21, 3.038, 18.358], [3.093, 4.197, 15.336], [5.736, 7.632, 18.477], [6.165, 5.453, 14.126], [4.784, 9.014, 19.51], [5.125, 1.735, 18.923], [6.929, 4.657, 23.252], [8.219, 9.549, 18.762], [0.702, 5.134, 14.526], [6.955, 4.191, 17.954], [7.082, 5.973, 19.668], [10.429, 4.656, 23.255], [0.863, 9.288, 15.895], [3.427, 4.657, 23.254], [8.254, 7.894, 14.376], [4.14, 10.566, 16.601], [4.593, 3.633, 16.427], [3.938, 6.243, 14.019], [5.851, 9.481, 12.43], [4.383, 8.285, 14.159], [1.447, 5.958, 17.232], [3.036, 6.183, 15.927], [10.38, 10.639, 17.153], [4.69, 5.713, 16.892], [10.093, 7.67, 15.465], [3.965, 0.99, 12.101], [7.758, 3.343, 16.569], [2.482, 4.748, 13.487], [6.958, 10.415, 15.781], [8.189, 5.702, 13.972], [6.213, 7.446, 14.406], [3.051, 3.33, 12.372], [7.579, 8.585, 16.293], [2.647, 8.17, 15.415]]}, "run_times": ["melt and quench of 2 cells with the learned potential PET-MAD, 64 runs (164 atoms): 2,057 to 5,938 s each on 4 vCPUs (AMD EPYC, Intel Xeon).", "r²SCAN relaxation, 128 runs (164 atoms): 103 to 852 s each on 16 vCPUs (AMD EPYC, Intel Xeon).", "HSE06 single point, 4 runs (164 atoms): 403 to 654 s each on 16 vCPUs (AMD EPYC)."]}